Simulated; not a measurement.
{"formula": "Nb2CoIr5", "space_group": "Amm2", "property": "plasma frequency and Fermi velocity", "method": {"name": "r²SCAN", "program": "The DFT code and BoltzTraP2 26.3.1", "known_error": "In our tests on 28 metals, its plasma frequencies missed the measured ones by 13% in the median and were mostly too high, most of all in the magnets Fe and FeSn, at 1.7 and 2.6 times the measured."}, "notes": ["BoltzTraP2 interpolated the bands from 1034 irreducible k-points. The sums over the Fermi surface are at 300 K, without spin–orbit coupling. The plasma frequency is Drude's, unscreened. All electrons are taken to have one mean free path λ, which isn't calculated. Correlations that make electrons heavier are left out.", "These are the figures of the magnetic order that is given, and can change much with that order.", "The remaining notes are on the crystal's structure and ground state.", "r²SCAN puts the magnetic metals Cr, Fe and Co too low in energy beside many of their compounds, so one that has been made can seem unstable, most of all where that element is among its competing phases.", "r²SCAN can give a metal moments that are too large, or that the real one lacks, and can choose the wrong order."], "structure": {"cell": {"a": 4.417, "b": 5.518, "c": 9.52}, "sites": [["Nb", "2a", 0, 0, 0], ["Nb", "2b", 0.5, 0, 0.3342], ["Co", "2a", 0, 0, 0.5015], ["Ir", "2b", 0.5, 0, 0.8283], ["Ir", "4d", 0, 0.2448, 0.7484], ["Ir", "4e", 0.5, 0.242, 0.5805]], "relaxed_in": "r²SCAN", "starting_structure": "a calculated one from the Open Quantum Materials Database"}, "values": {"plasma_frequency_eV": 3.6, "rms_fermi_velocity_1e5_m_per_s": 4.22, "resistivity_times_mean_free_path_1e-16_ohm_m2": 17.8, "lowest_plasma_frequency_eV": 3.11, "highest_plasma_frequency_eV": 3.92, "resistivity_times_mean_free_path_along_best_axis_1e-16_ohm_m2": 14.7, "resistivity_times_mean_free_path_along_worst_axis_1e-16_ohm_m2": 26.6}, "ground_state": {"method": "r²SCAN", "program": "dft", "energy_above_hull_meV_per_atom": 8, "magnetic_order": "antiferromagnetic"}, "notes_on_the_results": {"notes": ["The plasma frequency is 3.92 eV along b, 3.73 along a and 3.11 along c, with a root mean square of 3.60. On their own k-mesh, these sums have 0.40 states per eV and atom at the Fermi level.", "The resistivity times λ is 14.7 × 10⁻¹⁶ Ω m² along b, 15.9 along a and 26.6 along c, with a harmonic mean of 17.8."]}, "run_times": {"this_property": ["r²SCAN single point with band energies, 9 runs (16 atoms, 378 k-points, spin-polarised): from 35 s (bands at 72 k-points) to 2.2 min (bands at 320 k-points) on 16 vCPUs (AMD EPYC), summing to 14 min.", "BoltzTraP2, band interpolation and Boltzmann transport, 4 runs (16 atoms, 18 bands): from 5 s (72 irreducible k-points) to 14 s (1,034 irreducible k-points) on 4 vCPUs (AMD EPYC), summing to 34 s.", "Together these used 3.8 vCPU-hours."]}}